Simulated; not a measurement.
{"formula": "CoB", "space_group": "Pnma", "property": "relaxed structure and ground state", "method": {"name": "vdW-DF-cx", "program": "VASP 6.6.1", "in_general": "The crystal is relaxed with density functional theory in VASP, a plane-wave PAW code, using vdW-DF-cx, a nonlocal van der Waals functional, with spin. DFT starts from a learned potential's guess (PET-MAD or PET-OMat) where that lies near the starting structure, and from the starting structure too where the guess goes far. A few collinear magnetic orders are tried wherever a moment survives, and the relaxation keeps the starting symmetry unless such an order lowers it. All this is at 0 K, for perfectly ordered crystals, without zero-point energy, spin–orbit coupling or a Hubbard U. VASP gives the energies, forces and stresses, and our own optimiser moves the atoms and the cell, with the stress corrected for the finite cutoff."}, "values": {"volume_Å3_per_atom": 7.61, "density_g_per_cm3": 7.61, "formation_energy_eV_per_atom": -0.439, "band_gap_eV": 0.0, "magnetic_order": "none"}, "structure": {"cell": {"a": 5.109, "b": 3.06, "c": 3.896}, "sites": [["Co", "4c", 0.1766, 0.25, 0.1277], ["B", "4c", 0.0327, 0.25, 0.6266]], "relaxed_in": "vdW-DF-cx", "starting_structure": "a measured one from the Crystallography Open Database", "before_relaxation": {"space_group": "Pnma", "cell": {"a": 5.243, "b": 3.037, "c": 3.948}, "sites": [["Co", "4c", 0.18, 0.25, 0.125], ["B", "4c", 0.037, 0.25, 0.64]]}}, "measured": ["Measured at an unlisted temperature: a = 5.243 Å, b = 3.037 Å and c = 3.948 Å (Wyckoff, Crystal Structures, volume 1, 1963; COD 9008945). The relaxed volume is 3.1% smaller. In the measured cell, the relaxed fractional coordinates put every atom within 0.06 Å of its measured place."], "notes_on_the_results": {"notes": ["Relaxed CoB: space group Pnma, 8 atoms in the primitive cell, 7.61 Å³ per atom, 7.61 g/cm³", "Neighbours: Co has 7 B at 2.07 to 2.13 Å and 8 Co (2 at 2.57, 4 at 2.59 and 2 at 2.73 Å). B has 2 B at 1.85 Å (112° apart) and 7 Co at 2.07 to 2.13 Å.", "Formation energy: −0.439 eV per atom, from ferromagnetic hcp Co (space group P6_3/mmc) and α-rhombohedral B (space group R-3m).", "Magnetism: no moments. No lower state came from starting with parallel or opposed spins.", "Band gap (vdW-DF-cx): none, as the valence and conduction bands overlap, by at least 0.17 eV. The density of states at the Fermi level, averaged over about 0.1 eV, is 0.11 per eV per atom."]}, "run_times": {"this_calculation": ["VASP, vdW-DF-cx single point, 10 runs (8 atoms): from 25 s (384 k-points, light settings) to 70 s (336 k-points, spin-polarised, light settings) on 16 vCPUs, summing to 7.8 min.", "VASP, vdW-DF-cx single point, 2 runs (16 atoms, spin-polarised, light settings): 2.7 min (200 k-points) and 2.9 min (192 k-points) on 32 vCPUs (AMD EPYC).", "The learned potential PET-OMat, finite-difference Hessian to precondition DFT's relaxation (8 atoms): 11 s on 4 vCPUs (Intel Xeon).", "VASP, vdW-DF-cx relaxation (8 atoms, 320 k-points, 4 steps): 1.9 min on 16 vCPUs (AMD EPYC).", "VASP, vdW-DF-cx single point with band energies (8 atoms, 756 k-points, bands at 1,318 k-points): 3.8 min on 16 vCPUs (AMD EPYC).", "Together these used 6.6 vCPU-hours."]}}